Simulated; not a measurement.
{"formula": "LaF3", "space_group": "P-3c1", "property": "Seebeck coefficient against doping and temperature", "of": {"carriers": "holes"}, "method": {"name": "Boltzmann equation at a constant relaxation time, on r²SCAN's bands with spin–orbit coupling", "program": "The DFT code and BoltzTraP2 26.3.1"}, "notes": ["BoltzTraP2 interpolated the bands from 46 k-points that symmetry leaves distinct, and misses further points near the edges by about 1 meV.", "Each mass is that of one parabolic band with as many holes and the same conductivity or Seebeck coefficient.", "The values without an axis are for grains of all orientations side by side.", "While one sign of carrier conducts, the coefficient depends on how the relaxation time changes with energy, and not on its length. The second set of values has scattering in proportion to the density of states, which in doped crystals missed measurements by more, nearly always falling short, and sometimes had the wrong sign.", "Doping only moves the Fermi level in the static crystal's bands, which is crude at 10²¹ per cm³. Phonon drag and polarons are left out, and whether the crystal can be so doped or so heated isn't calculated.", "The remaining notes are on the crystal's structure and ground state.", "The gap of a halide in r²SCAN is typically 25 to 35% too narrow, by our tests."], "caution": "Some of these results are doubtful; see the notes after them.", "structure": {"cell": {"a": 7.184, "c": 7.35}, "sites": [["La", "6f", 0.3419, 0, 0.25], ["F", "2a", 0, 0, 0.25], ["F", "4d", "1/3", "2/3", 0.1828], ["F", "12g", 0.0562, 0.3678, 0.9187]], "relaxed_in": "r²SCAN", "starting_structure": "a measured one from the Crystallography Open Database"}, "values": {"net_doping_per_cm3": [1e+18, 1e+19, 1e+20, 1e+21], "seebeck_coefficient_microvolt_per_K": {"300 K": [633, 436, 247, 116], "600 K": [768, 570, 374, 194], "900 K": [829, 631, 433, 240]}, "seebeck_coefficient_with_scattering_by_density_of_states_microvolt_per_K": {"300 K": [550, 352, 164, 12], "600 K": [668, 470, 274, 92], "900 K": [742, 543, 346, 154]}, "seebeck_coefficient_by_axis_microvolt_per_K": {"a": {"300 K": [617, 420, 229, 84], "600 K": [748, 550, 354, 178], "900 K": [826, 628, 430, 241]}, "c": {"300 K": [638, 441, 253, 124], "600 K": [773, 575, 379, 197], "900 K": [830, 632, 434, 240]}}, "conductivity_over_relaxation_time_1e18_per_ohm_m_s": {"300 K": [0.012, 0.12, 1.1, 7.7], "600 K": [0.0064, 0.064, 0.63, 5.3], "900 K": [0.0039, 0.039, 0.38, 3.5]}, "conductivity_over_relaxation_time_by_axis_1e18_per_ohm_m_s": {"a": {"300 K": [0.0042, 0.042, 0.39, 2.3], "600 K": [0.0019, 0.019, 0.19, 1.5], "900 K": [0.0011, 0.011, 0.11, 0.96]}, "c": {"300 K": [0.027, 0.27, 2.6, 19], "600 K": [0.015, 0.15, 1.5, 13], "900 K": [0.0095, 0.095, 0.94, 8.6]}}, "fermi_level_below_the_valence_band_top_eV": {"300 K": [-0.12, -0.06, 0.0, 0.09], "600 K": [-0.34, -0.22, -0.1, 0.03], "900 K": [-0.58, -0.4, -0.22, -0.04]}, "conductivity_mass_in_electron_masses": {"300 K": [2.4, 2.4, 2.5, 3.6], "600 K": [4.4, 4.4, 4.5, 5.3], "900 K": [7.2, 7.3, 7.3, 8.1]}, "seebeck_mass_in_electron_masses": {"300 K": [2.9, 3.0, 3.1, 4.3], "600 K": [4.2, 4.2, 4.2, 4.5], "900 K": [4.5, 4.5, 4.5, 4.5]}, "highest_power_factor_over_relaxation_time_1e10_W_per_m_K2_s": {"300 K": 10, "600 K": 20, "900 K": 20}, "doping_at_that_power_factor_per_cm3": {"300 K": 1e+21, "600 K": 1e+21, "900 K": 1e+21}, "seebeck_coefficient_at_that_power_factor_microvolt_per_K": {"300 K": 116, "600 K": 194, "900 K": 240}, "gap_of_these_bands_eV": 6.96}, "ground_state": {"method": "r²SCAN", "program": "dft", "energy_above_hull_meV_per_atom": 0, "magnetic_order": "none"}, "notes_on_the_results": {"notes": ["The bands have a gap of 6.96 eV, against a gap of 7.06 eV without spin–orbit coupling. r²SCAN puts empty f bands too low and filled ones too high, so these results would be unreliable if the narrow f bands of La lay near a band edge, which this calculation doesn't tell.", "Within 0.3 eV of their top, the valence bands have maxima at Γ (one valley), at Γ (one valley, 0.12 eV lower), at Γ (one valley, 0.13 eV lower), at Γ (one valley, 0.21 eV lower) and further off at other points. Valleys with a barrier of under 15 meV between them count as one.", "The highest power factor is sought among the dopings of 10¹⁷ to 10²¹ per cm³ that give the coefficient the carriers' own sign, and leave the Fermi level within 0.5 eV of the gap. At 300, 600 and 900 K it is still rising at one of those limits."], "on_the_method": {"known_error": "In our only tests with gaps over 1 eV in r²SCAN, on three oxides and TiCoSb, whose gaps reach 2.2 eV, it fell short of all 14 measured coefficients, typically by a third."}}, "run_times": {"this_property": ["r²SCAN+SOC single point with band energies, 2 runs (24 atoms, 36 k-points): 21 s (bands at 20 k-points) and 48 s (bands at 58 k-points) on 16 vCPUs (AMD EPYC).", "BoltzTraP2, band interpolation and Boltzmann transport (24 atoms, 51 bands, 46 irreducible k-points): 10 s on 4 vCPUs (Intel Xeon).", "BoltzTraP2, band interpolation and search for valleys (24 atoms, 51 bands, 46 irreducible k-points): 4 s on 4 vCPUs (Intel Xeon).", "Together these used 19 vCPU-minutes."]}}